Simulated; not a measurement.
{"material": "A free film of non-polar orthorhombic (Pbcn) ZrO2 with (010) faces, 2 layers of cations thick, at its crystal's own lattice, bare", "series": ["A free film of ZrO2 with faces that come from the fluorite cube's {100}, 2 layers of cations thick, at its crystal's own lattice, bare. What changes is the phase and its face.", "A free film of non-polar orthorhombic (Pbcn) ZrO2 with (010) faces, at its crystal's own lattice, bare. What changes is the thickness.", "A free film of a compound in the phase non-polar orthorhombic (Pbcn) with (010) faces, 2 layers of cations thick, at its crystal's own lattice, bare. What changes is the compound."], "method": "Plane-wave PAW DFT in VASP 6.6.1, with static nuclei and a 600 eV cutoff, on a neutral periodic film of Zr4O8 with 14 Å of vacuum and a dipole correction. It was cut from the crystal's r²SCAN+rVV10 structure (indexed on a cell of 5.029, 5.615 and 5.183 Å at 90.0°, 90.0° and 90.0°), with a face of 5.029 × 5.183 Å at 90.0°. Energies are on a 2×2 k-mesh that is shifted off Γ. Levels are on a 2×2 one with Γ, which can miss a band's edge, and so are HSE06's energies, as differences from r²SCAN+rVV10's. One-shot HSE06 is HSE06's energy and levels on r²SCAN+rVV10's orbitals, without self-consistency. There is no vibrational energy, substrate or electrode. The learned potential PET-MAD, with an electrostatic term of ours, relaxed 356 arrangements of a face on 2 cuts between the layers of cations, with the inside held, and then 24 whole films. It also relaxed 1 start made from the forms that like films take at another thickness or strain, in a smaller cell or in a like compound. With steps from PET-MAD, r²SCAN+rVV10 relaxed 3 structures, and this is the lowest. The others ended +0.00 and +0.01 eV from it. One that only DFT keeps may have little or no barrier against leaving its phase. No larger cell was searched, and no other phase unless this film or a like one fell into it. Every atom was free, with no symmetry. The other functionals' values are single points on that structure and on its crystal's. By our own marks, a film keeps its phase if at most a twentieth of its middle layers' bonds break, as few are new, and as vectors they lie within 0.35 Å of the crystal's on average. A bond that moves by over 1.2 Å counts as broken.", "known_errors": ["r²SCAN+rVV10's bare surface energies, as means over Wulff shapes, against 17 measured on oxides, nearly all by calorimetry on powders: 28% off on average (our mark is 25%), and 7 are too large in size; the changes between them are 79% off (mark 50%), and 37 of 49 go the right way. This missed our marks. The measurements disagree too: monoclinic ZrO2 has 3.45 J/m² by its heat of solution (Radha et al., 2009), and 1.93 by that of adsorbing water (Drazin and Castro, 2015).", "r²SCAN+rVV10's shifts of the outer atoms, against 18 from diffraction on TiO2, Al2O3, MgO and ZnO: 64% off on average (our mark is 40%), and 12 are too large in size; 16 of 18 have the right sign. This missed our marks.", "The crystals' ionisation energies in HSE06, one-shot or self-consistent, against 9 from photoemission on oxides and GaN: 7% off on average (our mark is 10%), and 3 are too large in size; the changes between them are 71% off (mark 50%), and 24 of 27 go the right way. This missed our marks.", "A search with twice the effort, from another seed, found a lower form, by over 0.02 J/m², in 0 of 40 bare films that keep their phase. The largest gain was 0.00 J/m², or 0% of their mean surface energy.", "The records give the forms so found, but a film with no such start may have missed as much.", "In PBEsol, Quantum ESPRESSO's energies for each area differ from VASP's by 1.1% on average, in 82 of our bare films.", "On average over the 319 of our bare ZrO2 films that had both, one-shot HSE06 differs from self-consistent HSE06 by 0.2% in the energy for each area, +0.05 eV (+0.6%) in the ionisation energy and +0.12 eV (+2.4%) in the gap."], "doubts": ["Some of these results are doubtful; see the notes after them."], "thickness_at_the_crystal's_density_nm": 0.56, "r²SCAN+rVV10_phase": "Of the 12 bonds that its middle has as cut, it has broken 2, and it has made 2 new. As vectors they lie 0.47 Å from the crystal's. The coordination there is 4.5. So it has left its phase, as it was cut.", "energies": {"about": "The film's energy over that of its crystal, for the area of its two faces, so it's their mean.", "excess_energy_J_per_m2": {"r²SCAN+rVV10": 1.43, "r²SCAN": 1.234, "PBEsol": 1.145, "LDA": 1.36, "one-shot HSE06": 1.134, "HSE06": 1.131, "spread_as_percent_of_the_main_value": 21}, "the_compound's_usual_phase": "monoclinic (P2₁/c)", "the_film's_energy_over_that_phase's_crystal_meV_per_cation": {"r²SCAN+rVV10": 1305.6, "r²SCAN": 1129.6, "PBEsol": 1091.1, "LDA": 1304.3, "one-shot HSE06": 1030.6, "HSE06": 1032.1}, "its_own_crystal's_part_of_that_meV_per_cation": {"r²SCAN+rVV10": 142.5, "r²SCAN": 125.9, "PBEsol": 159.5, "LDA": 198.1, "one-shot HSE06": 108.6, "HSE06": 112.1}}, "r²SCAN+rVV10_stress": {"about": "The film's stress beyond its crystal's, as the mean of its two faces. It's positive where a face would shrink, and x is along the cell's first axis.", "excess_stress_N_per_m": {"xx": 0.85, "yy": 1.82, "xy": 5.3}}, "levels_eV": {"the_top's_vacuum_over_the_bottom's": {"r²SCAN+rVV10": 0.0, "r²SCAN": 0.0, "PBEsol": 0.0, "LDA": 0.0, "HSE06": 0.0}, "about_the_edges": "Against the vacuum beside each face. The film's own edges are its last filled and first empty levels, wherever in the film they lie.", "the_film's_own_edges": {"r²SCAN+rVV10": {"top": {"ionisation_energy": 7.58, "electron_affinity": 3.32}, "bottom": {"ionisation_energy": 7.58, "electron_affinity": 3.32}, "gap": 4.25}, "one-shot HSE06": {"top": {"ionisation_energy": 8.35, "electron_affinity": 2.89}, "bottom": {"ionisation_energy": 8.35, "electron_affinity": 2.88}, "gap": 5.46}, "HSE06": {"top": {"ionisation_energy": 8.31, "electron_affinity": 2.96}, "bottom": {"ionisation_energy": 8.3, "electron_affinity": 2.95}, "gap": 5.35}}}, "r²SCAN+rVV10_structure": {"about": "Coordinations are Hoppe's effective ones, with their weighted bond lengths. An anion's charge is Bader's, with its hydrogens'. A face's anions are those down to 1.2 Å under its outer layer of cations. As cut, each layer has cations at more than one height, and the spacings are between the layers' mean heights, not between single planes.", "space_group_within_0.05_A": "P-1", "its_cut_leaves_two_like_faces": true, "the_crystal": {"coordination": 5.7, "bond_A": 2.096, "bader_charge_e": 2.69, "anions": ["8 O on 3 cations at 2.11 Å, -1.34 e"]}, "layers_of_cations_from_the_top": {"coordination": [4.5, 4.5], "bond_A": [2.032, 2.032], "bader_charge_e": [2.6, 2.6]}, "spacings_between_them_A": [2.709], "their_changes_from_the_crystal's_percent": [-3.5], "each_face's_anions_and_any_foreign_ones_inside": {"top": ["2 O on 2 cations at 2.02 Å, -1.27 e", "2 O on 3 cations at 2.12 Å, -1.33 e"], "bottom": ["2 O on 2 cations at 2.02 Å, -1.27 e", "2 O on 3 cations at 2.12 Å, -1.33 e"]}, "cell_A": [[5.029, 0.0, 0.0], [0.0, 5.183, 0.0], [0.0, 0.0, 18.5]], "fractional_positions": {"O": "0.2778 0.5360 0.6220; 0.7778 0.0359 0.6219; 0.2624 0.0186 0.5262; 0.7623 0.5184 0.5262; 0.2360 0.4849 0.4738; 0.7359 0.9847 0.4737; 0.2207 0.9676 0.3781; 0.7207 0.4676 0.3780", "Zr": "0.0338 0.2897 0.5732; 0.5338 0.7897 0.5732; 0.4648 0.2139 0.4268; 0.9648 0.7139 0.4268"}}, "notes_on_the_results": {"doubts": ["ZrO2's free Pbcn crystal isn't quite a minimum in r²SCAN+rVV10. ", "This film has left the phase that it was cut from, so its values are those of what it became, and its energy for each area isn't that phase's surface energy. "]}, "run_times": ["a crystal's r²SCAN+rVV10 relaxation in VASP, with steps from PET-MAD, 10 runs (12 to 24 atoms): 274 to 1,537 s each on 16 vCPUs (AMD EPYC, Intel Xeon).", "a search of the faces with the learned potential PET-MAD, 2 runs (12 atoms): 88 to 163 s each on 16 vCPUs (AMD EPYC).", "a film's r²SCAN+rVV10 relaxation in VASP, with steps from PET-MAD, 3 runs (12 atoms): 354 to 435 s each on 8 vCPUs (AMD EPYC).", "relaxations with the learned potential PET-MAD (12 atoms): 19 s on 8 vCPUs (AMD EPYC).", "a film's single points in VASP, in r²SCAN+rVV10, r²SCAN, PBEsol and the LDA, with Bader's charges by critic2 (12 atoms): 226 s on 8 vCPUs (AMD EPYC).", "a film's one-shot HSE06 single point in VASP, after one in r²SCAN+rVV10 (12 atoms): 113 s on 16 vCPUs (AMD EPYC).", "a film's HSE06 single point in VASP, after one in r²SCAN+rVV10 (12 atoms): 291 s on 16 vCPUs (AMD EPYC).", "a crystal's single points in VASP, in r²SCAN+rVV10, r²SCAN, PBEsol and the LDA, with Bader's charges by critic2 (12 atoms): 255 s on 8 vCPUs (AMD EPYC).", "a crystal's one-shot HSE06 single point in VASP, after one in r²SCAN+rVV10, 3 runs (12 atoms): 153 to 199 s each on 8 vCPUs (AMD EPYC).", "a crystal's HSE06 single point in VASP, after one in r²SCAN+rVV10 (12 atoms): 517 s on 16 vCPUs (Intel Xeon).", "a crystal's single points in VASP, in r²SCAN+rVV10, r²SCAN, PBEsol and the LDA, with Bader's charges by critic2, 2 runs (12 atoms): 179 to 256 s each on 16 vCPUs (AMD EPYC).", "a crystal's HSE06 single point in VASP, after one in r²SCAN+rVV10, 2 runs (12 atoms): 838 to 1,148 s each on 32 vCPUs (AMD EPYC).", "a crystal's r²SCAN+rVV10 relaxation in VASP, with steps from PET-MAD, 2 runs (12 atoms): 330 to 446 s each on 8 vCPUs (Intel Xeon)."]}